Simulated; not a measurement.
{"formula": "SrZnF4", "space_group": "I4_1/a", "property": "refractive index and optical absorption", "method": {"name": "r²SCAN by independent particles, moved to HSE06's gap, without excitons, local fields, phonons or spin–orbit coupling", "program": "dft", "known_error": "In our tests on 54 crystals with direct gaps over 1.2 eV, it missed the refractive index measured below the gap by 3% on average, while Abbe numbers were about a quarter too high, and absorption near the edge was often only half the measured."}, "notes": ["The onsets rest on HSE06's gap, which is too narrow in such halides, and leave out excitons, which lower a real edge and so take back part of that error. In our tests on five, that gap lay from 1.5 eV under the measured edge of absorption to 0.3 above it.", "The remaining notes are on the crystal's structure and ground state.", "The gap of a halide in r²SCAN is typically 25 to 35% too narrow, by our tests."], "structure": {"origin_choice": 2, "cell": {"a": 5.444, "c": 11.636}, "sites": [["Sr", "4a", 0, 0.25, 0.125], ["Zn", "4b", 0, 0.25, 0.625], ["F", "16f", 0.1643, -0.0033, 0.7103]], "relaxed_in": "r²SCAN", "starting_structure": "a measured one from the Crystallography Open Database"}, "values": {"refractive_index_at_long_wavelengths": 1.46, "electronic_permittivity": 2.13, "refractive_index_at_589_nm": 1.47, "birefringence_at_long_wavelengths": 0.004, "birefringence_at_589_nm": 0.004, "abbe_number": 97, "onset_of_direct_absorption_at_1_per_μm_eV": 7.68, "onset_above_band_gap_eV": 0.07, "onset_of_direct_absorption_at_10_per_μm_eV": 8.53, "direct_absorption_at_589_nm_per_μm": 0, "efficiency_of_an_ideal_solar_cell_0.5_μm_thick_by_direct_absorption_percent": 0.0}, "measured": ["Measured: refractive index 1.455 (at 589 nm)."], "ground_state": {"method": "r²SCAN", "program": "dft", "energy_above_hull_meV_per_atom": 17, "magnetic_order": "none"}, "notes_on_the_results": {"notes": ["Every transition is moved up by 1.69 eV, which makes the least direct gap 7.61 eV, as in HSE06. That is also its band gap.", "The transition across r²SCAN's least direct gap, at Γ, is allowed: its Kane energy 2|p|²/m is 1.1 eV, as a mean over polarisations (0.00 across c and 3.4 along c).", "Some polarisation reaches 1 per μm at 7.61 eV, and at 7.81 eV all of them do, a spread of 0.20 eV. By axis, it is first reached at 7.81 eV across c and 7.61 eV along c.", "Up to 15 eV, the mean ε₂, smoothed, has peaks of 0.91 at 10.3 eV and 2.4 at 13.5 eV."]}, "run_times": {"this_property": ["HSE06 single point with band energies (12 atoms, 32 k-points, bands at 1 k-point): 34 s on 16 vCPUs (Intel Xeon).", "r²SCAN single point with independent-particle optics, 2 runs (12 atoms, 5×5×5 k-mesh): 7 s (1 k-point for the optics, 36 empty bands) and 60 s (50 empty bands) on 4 vCPUs (AMD EPYC).", "Together these used 14 vCPU-minutes."]}}